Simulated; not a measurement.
{"formula": "Na3CePu2Se6", "space_group": "C2/m", "property": "band gap", "method": {"name": "HSE06, without phonons or spin–orbit coupling", "program": "dft", "known_error": "We have no test on such magnets, and in our tests on four magnetic dioxides of actinides HSE06 missed the measured gap by 0.3 eV on average."}, "notes": ["Whether the gap is direct is judged in the zone of the magnetic cell, which is twice as large as the crystal's primitive cell and folds its bands.", "Spin–orbit coupling, which is left out, splits a partly filled f shell, and may change this gap markedly.", "The remaining notes are on the crystal's structure and ground state.", "r²SCAN leaves the 4f electron of trivalent Ce at the Fermi level, which can make an insulator a metal. A partly filled 4f shell has several states in r²SCAN, and a calculation can end in one that is up to 0.1 eV per atom above the lowest.", "A partly filled 5f shell has several states in r²SCAN, and a calculation can end in one that is up to 0.1 eV per atom above the lowest, with another gap and another ranking of the magnetic orders.", "r²SCAN puts the filled 5f levels of plutonium too high and the empty ones too low, so the real gap may be much wider than r²SCAN's.", "r²SCAN+rVV10 can choose the wrong magnetic order, or give one to a crystal that really has none."], "caution": "The crystal's structure or ground state is in some doubt; see the notes after the results.", "structure": {"cell": {"a": 7.392, "b": 12.725, "c": 7.244, "beta": 109.72}, "sites": [["Na", "2a", 0, 0, 0], ["Na", "4g", 0, 0.3337, 0], ["Ce", "2d", 0, 0.5, 0.5], ["Pu", "4h", 0, 0.1667, 0.5], ["Se", "4i", 0.2419, 0, 0.7378], ["Se", "8j", 0.2474, 0.3313, 0.7378]], "relaxed_in": "r²SCAN+rVV10", "starting_structure": "a calculated one from the Alexandria database"}, "values": {"band_gap_eV": 2.43, "gap_type": "direct", "least_direct_gap_eV": 2.43, "band_gap_with_spin_orbit_eV": null}, "ground_state": {"method": "r²SCAN+rVV10", "program": "dft", "energy_above_hull_meV_per_atom": 0, "band_gap_eV": 0.37, "band_gap_with_spin_orbit_eV": 0.45, "magnetic_order": "antiferromagnetic"}, "notes_on_the_results": {"notes": ["HSE06 with spin–orbit coupling isn't set up here for magnets. The change that the coupling makes in r²SCAN+rVV10 would leave a gap of 2.51 eV, but what it does to this partly filled shell there needn't hold in HSE06.", "The remaining notes are on the crystal's structure and ground state.", "The ground state's moments on plutonium are the spins alone, without the orbital moments that spin–orbit coupling brings. The real moments on plutonium, and their order, may be quite different, or they may vanish.", "The ground state's band edges weren't searched for again with spin–orbit coupling, so its gap with that may be too wide."]}, "run_times": {"this_property": ["HSE06 single point with band energies, with its SCF unconverged, 2 runs (24 atoms, 12 k-points, bands at 7 k-points, spin-polarised): 4.0 to 7.4 min each on 32 vCPUs.", "PBEsol+U single point, 2 runs (24 atoms, 4 k-points, spin-polarised): 11 to 63 s each on 4 vCPUs (AMD EPYC).", "PBEsol+U search for the lowest filling of the orbitals (24 atoms, 4 k-points, spin-polarised, light settings): 3.8 min on 4 vCPUs (AMD EPYC).", "HSE06 single point with band energies (24 atoms, 12 k-points, bands at 7 k-points, spin-polarised): 11 min on 32 vCPUs (AMD EPYC).", "Together these used 12 vCPU-hours."]}}